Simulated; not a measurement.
{"formula": "Na4LiPu3O12", "space_group": "Im-3m", "property": "effective masses", "method": {"name": "r²SCAN without spin–orbit coupling or phonons, as the bare bands' conductivity masses, averaged over each edge's carriers at 300 K", "program": "The DFT code and BoltzTraP2 26.3.1"}, "notes": ["The distance to the next band is the least at one k-point, among the states within 0.1 eV of the edge.", "The masses are averaged over magnetic domains.", "A density-of-states mass is that of one band with both spins which would hold as many carriers.", "The moments are held in their order, which a real crystal may have lost at 300 K. Another order, even of nearly the same energy, can halve or double a heavy mass.", "The calculated cell is nearly 4 copies of a smaller one. That folds the bands, so the next band can be the same one, brought from another wavevector.", "In reality an actinide's 5f bands are much changed by spin–orbit coupling and by correlation, which are left out, so the figures for any edge that is made of them are only a rough guide.", "The remaining notes are on the crystal's structure and ground state.", "A partly filled 5f shell has several states in r²SCAN, and a calculation can end in one that is up to 0.1 eV per atom above the lowest, with another gap and another ranking of the magnetic orders.", "r²SCAN puts the filled 5f levels of plutonium too high and the empty ones too low, so the real gap may be much wider than r²SCAN's, as it was by 1.5 to 2 eV in our tests of three dioxides.", "The ground state's two gaps alone don't show whether spin–orbit coupling has inverted the bands.", "With spin–orbit coupling a gap in r²SCAN is usually too narrow, unless the bands are inverted, so it needn't be nearer the real one than the gap without.", "r²SCAN can choose the wrong magnetic order, or give one to a crystal that really has none."], "caution": "Some of these results are doubtful; see the notes after them.", "values": {"electron_mass_mₑ": 1.7, "electron_density_of_states_mass_mₑ": 1.1, "effective_density_of_conduction_states_at_300_K_per_cm3": 2.8e+19, "distance_to_the_next_conduction_band_of_its_spin_eV": 0.64, "distance_to_the_conduction_bottom_of_the_other_spin_eV": 0.43, "hole_mass_mₑ": 4.9, "hole_density_of_states_mass_mₑ": 4.0, "effective_density_of_valence_states_at_300_K_per_cm3": 2e+20, "distance_to_the_next_valence_band_of_its_spin_eV": 0.0, "distance_to_the_valence_top_of_the_other_spin_eV": 1.08}, "structure": {"cell": {"a": 8.325}, "sites": [["Na", "8c", 0.25, 0.25, 0.25], ["Li", "2a", 0, 0, 0], ["Pu", "6b", 0, 0.5, 0.5], ["O", "12d", 0.25, 0, 0.5], ["O", "12e", 0.2747, 0, 0]], "relaxed_in": "r²SCAN", "starting_structure": "a calculated one from the Alexandria database"}, "ground_state": {"method": "r²SCAN", "program": "dft", "energy_above_hull_meV_per_atom": 106, "magnetic_order": "ferrimagnetic"}, "notes_on_the_results": {"notes": ["Spin–orbit coupling, which is left out, takes much of r²SCAN's gap, so the real masses may be far from these, and even several times lighter.", "The gap of these bands, 0.21 eV, is well under HSE06's, 2.27, so their edges may be other states than the real ones, or have other shapes.", "The remaining notes are on the crystal's structure and ground state.", "The ground state's moments on plutonium are the spins alone, without the orbital moments that spin–orbit coupling brings. The real moments on plutonium, and their order, may be quite different, or they may vanish.", "In its magnetic order, a distortion shifts atoms by up to 0.06 Å, which is averaged out in the structure that is given."], "on_the_method": {"known_error": "We have no test on magnets or on bands as narrow as its holes', whose masses depend strongly on the functional, and whose real carriers often hop as small polarons."}}, "run_times": {"this_property": ["r²SCAN single point with band energies, 5 runs (20 atoms, 8×8×8 k-mesh, spin-polarised): from 31 s (bands at 27 k-points) to 2.7 min (bands at 320 k-points) on 16 vCPUs (Intel Xeon), summing to 6.9 min.", "BoltzTraP2, band interpolation and Boltzmann transport (20 atoms, 4 bands, 173 irreducible k-points): 5 s on 4 vCPUs (AMD EPYC).", "Together these used 1.8 vCPU-hours."]}}